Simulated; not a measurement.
{"formula": "Sr4Bi2N", "space_group": "I4/mmm", "property": "orbital make-up of the electronic states", "method": {"name": "r²SCAN+rVV10, with Löwdin's projections of the states", "program": "our DFT code", "known_error": "In our tests on 61 crystals, our DFT code and VASP agreed within 0.05 eV on a centre and 1 point on a share nine times in ten, but another choice of orbitals often changes a share by 10 to 60% of itself, and typically moves a centre by 0.1 eV, or by 0.3 for an early metal's d and 0.7 for a metal's p."}, "notes": ["Our DFT code projects the states on free atoms' orbitals, made orthogonal by Löwdin's method, and our own script averages over energy, so counts and shares are approximate.", "A shell's centre is the mean energy of the middle 80% of its filled states, over all its element's atoms, and its marks are the means around their 10% and 90% points. Its count includes its share of the bonds, so a formally empty shell has one too.", "What a shell has below the lowest energy that is counted, as in the 2s bands of N, O and F, is left out, so its count can be short.", "Energies are from the Fermi level, and states are counted down to −12 eV, or −17 for Bi 6s. A shell may have gaps between its marks, so its centre is a mean and needn't be a level. Weight in a distant band can pull a mark far out, and the centre too.", "Densities of states are of both spins, and are converged to about 5%, except beside narrow peaks and in dips. Those at the Fermi level are averaged over about 0.1 eV, so beside a steep edge they take in its tail.", "The rest of the states lies in shells that aren't named, such as most elements' outer s, or in no orbital, as between the atoms. Most metals' empty p shells aren't projected on, so their neighbours' counts and shares take in part of that weight.", "The empty d shell of Sr is projected on for the shares, and not for the counts.", "The d shell of Sr is wide enough to take in part of the neighbours' states, so its weight at the Fermi level can be too high.", "These states are calculated without spin–orbit coupling, which would split Bi 6p."], "values": {"filled_shells": {"Bi 6s": {"electrons_per_atom": 1.8, "centre_eV": -9.48, "lower_mark_eV": -9.6, "upper_mark_eV": -9.4}, "Bi 6p": {"electrons_per_atom": 4.8, "centre_eV": -0.82, "lower_mark_eV": -1.9, "upper_mark_eV": -0.2}, "N 2p": {"electrons_per_atom": 4.7, "centre_eV": -0.92, "lower_mark_eV": -1.8, "upper_mark_eV": -0.2}}, "states_at_the_fermi_level_per_eV_per_atom": 0.49, "mean_states_per_eV_per_atom_in_ranges_from_the_fermi_level": {"−1.5 to 0 eV": 1.2, "−0.3 to 0 eV": 0.99, "0 to 0.3 eV": 0.33, "0 to 1.5 eV": 0.096}, "shares_at_the_fermi_level_percent": {"Bi 6p": 49, "N 2p": 28, "Sr 4d": 20, "the rest": 3}, "states_at_the_fermi_level_per_eV_per_atom_of_its_element": {"Sr 4d": 0.17, "Bi 6s": 0.004, "Bi 6p": 0.82, "N 2p": 0.94}}, "structure": {"cell": {"a": 5.107, "c": 17.125}, "sites": [["Sr", "4c", 0, 0.5, 0], ["Sr", "4e", 0, 0, 0.1606], ["Bi", "4e", 0, 0, 0.3603], ["N", "2a", 0, 0, 0]], "relaxed_in": "r²SCAN+rVV10", "starting_structure": "a calculated one from the Open Quantum Materials Database"}, "ground_state": {"method": "r²SCAN+rVV10", "program": "our DFT code", "energy_above_hull_meV_per_atom": 55, "magnetic_order": "none"}, "notes_on_the_results": {"notes": ["Within 1.5 eV of the Fermi level the density of states, per eV and atom and averaged over about 0.1 eV, is highest (2.20) at −0.65 eV. It stays above half of that from −0.93 to −0.18 eV. Within 1.5 eV of the Fermi level it is lowest (0.000) at +1.20 eV."]}, "run_times": {"this_property": ["Our DFT code, r²SCAN+rVV10 single point with density of states, 2 runs (7 atoms, 7×7×7 k-mesh, 14×14×14 k-mesh for the density of states): 15 to 19 s each on 16 vCPUs (AMD EPYC).", "Of these, the runs added for the analysis of the shells (methods run: r²SCAN+rVV10) used 5.1 vCPU-minutes.", "Of these, the runs added for the analysis of the Fermi level (methods run: r²SCAN+rVV10) used 4.0 vCPU-minutes.", "A calculation may also rest on runs that weren't added for it."]}}